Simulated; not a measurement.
{"formula": "Sr3Ni2Zn9", "space_group": "Immm", "property": "orbital make-up of the electronic states", "method": {"name": "r²SCAN, with Löwdin's projections of the states", "program": "our DFT code", "known_error": "In our tests on 61 crystals, our DFT code and VASP agreed within 0.05 eV on a centre and 1 point on a share nine times in ten, but another choice of orbitals often changes a share by 10 to 60% of itself, and typically moves a centre by 0.1 eV, or by 0.3 for an early metal's d and 0.7 for a metal's p."}, "notes": ["Our DFT code projects the states on free atoms' orbitals, made orthogonal by Löwdin's method, and our own script averages over energy, so counts and shares are approximate.", "A shell's centre is the mean energy of the middle 80% of its filled states, over all its element's atoms, and its marks are the means around their 10% and 90% points. Its count includes its share of the bonds, so a formally empty shell has one too.", "In our tests against measurement (in arXiv:1505.05245 and arXiv:2007.11150), r²SCAN put the d states of Zn and Cd 1.6 to 3.2 eV too high.", "Energies are from the Fermi level, and states are counted down to −12 eV, or −17 for Zn 3d. A shell may have gaps between its marks, so its centre is a mean and needn't be a level. Weight in a distant band can pull a mark far out, and the centre too.", "Densities of states are of both spins, and are converged to about 5%, except beside narrow peaks and in dips. Those at the Fermi level are averaged over about 0.1 eV, so beside a steep edge they take in its tail.", "The empty d shell of Sr is projected on for the shares, and not for the counts.", "The d shell of Sr is wide enough to take in part of the neighbours' states, so its weight at the Fermi level can be too high."], "caution": "Some of these results are doubtful; see the notes after them.", "values": {"filled_shells": {"Ni 3d": {"electrons_per_atom": 9.1, "centre_eV": -1.53, "lower_mark_eV": -2.5, "upper_mark_eV": -0.8}, "Zn 3d": {"electrons_per_atom": 10.0, "centre_eV": -7.41, "lower_mark_eV": -7.9, "upper_mark_eV": -7.0}}, "states_at_the_fermi_level_per_eV_per_atom": 0.5, "mean_states_per_eV_per_atom_in_ranges_from_the_fermi_level": {"−1.5 to 0 eV": 0.79, "−0.3 to 0 eV": 0.49, "0 to 0.3 eV": 0.5, "0 to 1.5 eV": 0.42}, "shares_at_the_fermi_level_percent": {"Sr 4d": 30, "Ni 3d": 18, "Zn 3d": 1, "the rest": 51}, "states_at_the_fermi_level_per_eV_per_atom_of_its_element": {"Sr 4d": 0.7, "Ni 3d": 0.62, "Zn 3d": 0.008}}, "structure": {"cell": {"a": 4.273, "b": 10.086, "c": 12.589}, "sites": [["Sr", "2a", 0, 0, 0], ["Sr", "4i", 0, 0, 0.3024], ["Ni", "4h", 0, 0.199, 0.5], ["Zn", "2d", 0.5, 0, 0.5], ["Zn", "8l", 0, 0.2885, 0.1076], ["Zn", "8l", 0, 0.3203, 0.3289]], "relaxed_in": "r²SCAN", "starting_structure": "a calculated one from the Alexandria database"}, "ground_state": {"method": "r²SCAN", "program": "our DFT code", "energy_above_hull_meV_per_atom": 69, "magnetic_order": "none"}, "notes_on_the_results": {"notes": ["Within 1.5 eV of the Fermi level the density of states, per eV and atom and averaged over about 0.1 eV, is highest (1.80) at −1.40 eV. It stays above half of that from −1.78 to −1.18 eV, which reaches beyond those 1.5 eV. Within 1.5 eV of the Fermi level it is lowest (0.28) at +1.30 eV.", "The rest of the states lies in shells that aren't named, such as most elements' outer s, or in no orbital, as between the atoms. At the Fermi level it is so large that the named shells are a poor description. Most metals' empty p shells aren't projected on, so their neighbours' counts and shares take in part of that weight."]}, "run_times": {"this_property": ["Our DFT code, r²SCAN single point with density of states, 2 runs (14 atoms, 9×9×9 k-mesh, 17×17×17 k-mesh for the density of states): 92 s to 3.5 min each on 16 vCPUs.", "Of these, the runs added for the analysis of the shells (methods run: r²SCAN) used 25 vCPU-minutes.", "Of these, the runs added for the analysis of the Fermi level (methods run: r²SCAN) used 56 vCPU-minutes.", "A calculation may also rest on runs that weren't added for it."]}}